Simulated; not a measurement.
{"formula": "Ba2LaAg3O6", "space_group": "P4/mmm", "property": "electric field gradients and quadrupole couplings", "method": {"name": "r²SCAN", "program": "dft", "known_error": "In our tests on 74 crystals, 83 quadrupole couplings of various elements lay typically 10% from the measured ones, and within 25% four times in five, though small ones can be far off."}, "notes": ["The gradients are for atoms at rest. Vzz is the tensor's principal value of largest size. A coupling is the size of eQVzz/h, for the isotope's tabulated quadrupole moment Q (Stone, IAEA, INDC(NDS)-0833, 2021). A site's number counts its element's sites in the structure's order."], "caution": "Some of these results are doubtful; see the notes after them.", "structure": {"cell": {"a": 4.118, "c": 12.474}, "sites": [["Ag", "1a", 0, 0, 0], ["Ag", "2g", 0, 0, 0.3626], ["Ba", "2h", 0.5, 0.5, 0.2007], ["La", "1d", 0.5, 0.5, 0.5], ["O", "2g", 0, 0, 0.162], ["O", "4i", 0, 0.5, 0.3766]], "relaxed_in": "r²SCAN", "starting_structure": "a calculated one from the Alexandria database"}, "values": {"sites": {"Ag1": {"Vzz_1e21_V_per_m2": -24.3, "asymmetry": 0.0}, "Ag2": {"Vzz_1e21_V_per_m2": 3.79, "asymmetry": 0.0}, "Ba": {"Vzz_1e21_V_per_m2": 11.8, "asymmetry": 0.0, "isotope": "137Ba", "quadrupole_coupling_size_MHz": 67.3, "highest_NQR_line_MHz": 33.7}, "La": {"Vzz_1e21_V_per_m2": -1.88, "asymmetry": 0.0, "Vzz_axis": "along c", "isotope": "139La", "quadrupole_coupling_size_MHz": 9.37, "highest_NQR_line_MHz": 2.01}, "O1": {"Vzz_1e21_V_per_m2": 8.42, "asymmetry": 0.0, "isotope": "17O", "quadrupole_coupling_size_MHz": 5.21, "highest_NQR_line_MHz": 1.56}, "O2": {"Vzz_1e21_V_per_m2": 13.0, "asymmetry": 0.06, "isotope": "17O", "quadrupole_coupling_size_MHz": 8.06, "highest_NQR_line_MHz": 2.42}}}, "ground_state": {"method": "r²SCAN", "program": "dft", "energy_above_hull_meV_per_atom": 81, "magnetic_order": "none"}, "notes_on_the_results": {"notes": ["At La, a coarser mesh of k-points changes the gradient by 12%.", "At Ag1, Ag2, Ba, O1 and O2, a coarser mesh of k-points may change the gradient by up to a quarter, or by 0.04 × 10²¹ V/m² where it is small.", "The remaining notes are on the crystal's structure and ground state.", "By the formula's charges, there are holes on its Ag or its anions, which r²SCAN may spread too far. So the real crystal may have moments or a gap, as most other salts with such holes do in our calculations."]}, "run_times": {"this_property": ["r²SCAN single point with electric field gradients (12 atoms, 968 k-points): 13 s on 16 vCPUs (AMD EPYC).", "r²SCAN single point with electric field gradients (12 atoms, 432 k-points): 15 s on 4 vCPUs (AMD EPYC).", "Together these used 4.5 vCPU-minutes."]}}